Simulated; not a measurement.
{"formula": "GaN", "space_group": "F-43m", "property": "point defect", "of": {"defect": "N vacancy"}, "method": {"name": "DD-RSH-CAM supercell at one k-point, with the atoms held where r²SCAN left them after a search in PBEsol, and corrected for its size", "program": "VASP 6.6.1, with our DFT code for the band gap and the permittivities, and pydefect 0.10.1 for the correction", "known_error": "Seven anion vacancies' levels were 0.2 eV from measured ones on average."}, "notes": ["The remaining notes are on the crystal's structure and ground state.", "The gap in r²SCAN is typically 20 to 30% too narrow, by our tests."], "caution": "Some of these results are doubtful; see the notes after them.", "structure": {"cell": {"a": 4.498}, "sites": [["Ga", "4a", 0, 0, 0], ["N", "4c", 0.25, 0.25, 0.25]], "relaxed_in": "r²SCAN", "starting_structure": "a calculated one from the Open Quantum Materials Database"}, "values": {"host_band_gap_eV": 3.42, "stable_charges": [3, 2, 1, 0], "transition_levels": [{"charges": "+3/+2", "above_valence_band_eV": 0.59, "below_conduction_band_eV": 2.83}, {"charges": "+2/+1", "above_valence_band_eV": 0.75, "below_conduction_band_eV": 2.67}, {"charges": "+1/0", "above_valence_band_eV": 3.4, "below_conduction_band_eV": 0.03, "kind": "shallow donor"}]}, "ground_state": {"method": "r²SCAN", "program": "our DFT code", "energy_above_hull_meV_per_atom": 7, "magnetic_order": "none"}, "repeats": [{"of": "the study of a defect in DD-RSH-CAM", "report": ["Our DFT code repeated one DD-RSH-CAM run for each charge that counts, on the structure that was picked from VASP's runs, with its own PAW files. Counting from the valence-band top, it has (+3/+2) at 0.57 eV (0.59 eV); (+2/+1) at 0.73 eV (0.75 eV); (+1/0) shallow, about 0.025 eV from the conduction-band bottom by a hydrogen-like model (shallow, about 0.025 eV from the conduction-band bottom by a hydrogen-like model). VASP's values are in brackets. Any hydrogen-like estimate comes from our DFT code's own mass. The gap, the step from the supercell's k-point to the true valence-band top and the permittivity weren't repeated. Our DFT code's orbitals weren't examined, so VASP's runs decide which states count. A shallow level is a hydrogen-like estimate, and the search for a deeper state wasn't repeated.", "VASP finds no acceptor level, and the states that our DFT code repeated give none."], "run_times": {"this_calculation": ["Our DFT code, DD-RSH-CAM single point, 6 runs (1 k-point): from 67 s (53 atoms, charged cell) to 3.9 min (53 atoms, spin-polarised, charged cell) on 16 vCPUs (AMD EPYC), summing to 13 min.", "pydefect, finite-size charge corrections, 4 runs: 2 s each on 4 vCPUs (Intel Xeon), summing to 8 s.", "Our DFT code, r²SCAN single point with band energies (2 atoms, 9×9×9 k-mesh, bands at 26 k-points): 4 s on 4 vCPUs (AMD EPYC).", "Together these used 3.6 vCPU-hours."]}}], "notes_on_the_results": {"notes": ["Charges from +3 to −3 were calculated, in a supercell of 54 atoms whose images lie 9.5 Å apart. There, at one mean-value k-point, away from Γ, VASP relaxed 19 defect structures with PBEsol, and then, with r²SCAN, the best at each charge that the defect held. A relaxation stops, often at its first step in the second functional, once it is predicted to gain under 4 meV more in the first or 8 meV in the second, and that gain is counted. One that runs out of steps may have up to 50 meV left. The size correction (after Kumagai and Oba) uses a static permittivity of 9.9.", "VASP then ran DD-RSH-CAM on five of the defect's structures and on the perfect cell, with the atoms held. Those are the states that were stable in r²SCAN or might become so, and the hybrid hasn't tested any other charge. The valence-band top is the perfect cell's highest level, moved by r²SCAN's step from its k-point to the true top, and the gap of 3.4 eV is DD-RSH-CAM's by our DFT code. DD-RSH-CAM's share of exact exchange falls from 100% at short range to 18% at long range, which is the inverse of the crystal's electronic permittivity, and is half way between at 0.3 Å.", "As the Fermi level rises through the gap, the defect's charge goes from +3 to +2, then +1, then 0. (+3/+2) lies 0.59 eV above the valence-band top and 2.83 eV below the conduction-band bottom. (+2/+1) lies 0.75 eV above the valence-band top and 2.67 eV below the conduction-band bottom. (+1/0) is shallow: no deeper state of its electron was found, and a hydrogen-like model with a calculated band mass of 0.18 free-electron masses binds it by roughly 0.025 eV. No negative state was found to be stable in the gap (though the crossing (+1/−1) lies only 0.23 eV inside the conduction band).", "Counting from the valence-band top, the study from r²SCAN's energies, in HSE06's gap of 3.0 eV, has (+3/+2) at 0.14 eV; (+2/+1) at 0.29 eV; (+1/0) at 2.82 eV. That puts (+3/+2) 2.87 eV, (+2/+1) 2.71 eV and (+1/0) 0.18 eV below HSE06's conduction-band bottom.", "At a charge of +3, its 4 nearest Ga (at first 1.95 Å away) move about 0.35 Å outwards. At a charge of +2, with one unpaired electron and 63% of the atoms' spin on four Ga and four N, its 4 nearest Ga (at first 1.95 Å away) move about 0.2 Å outwards. At a charge of +1, its 4 nearest Ga (at first 1.95 Å away) move about 0.05 Å outwards.", "No search was made for a distortion that traps its electron on the host's atoms, and one so light is taken to stay free.", "A shallow level's depth isn't the hybrid's own, since the model takes its mass and permittivity from the study in r²SCAN. The charge +2 is stable by only 0.08 eV, which is within this method's error, so it may not be stable at all.", "The remaining notes are on the crystal's structure and ground state.", "The crystal lies 7 meV per atom above another structure of this formula, one from the Materials Project in space group P6_3mc."]}, "run_times": {"this_property": ["Our DFT code, r²SCAN DFPT permittivity and Born charges with their ground state (2 atoms, 9×9×9 k-mesh, 9×9×9 k-mesh for the density and further k-points of its own for the field's response): 8 s on 4 vCPUs (Intel Xeon Platinum 8488C).", "Our DFT code, RPA@r²SCAN dielectric matrix at one q-point with its ground state (2 atoms, 16 k-points, 204 empty bands, 150 eV screening cutoff): 1 s on 4 vCPUs (AMD EPYC).", "Our DFT code, DD-RSH-CAM single point (2 atoms, 7×7×7 k-mesh): 3 s on 16 vCPUs (AMD EPYC).", "Our DFT code, r²SCAN single point (2 atoms, 7×7×7 k-mesh): 3 s on 4 vCPUs (Intel Xeon 6975P-C).", "Our DFT code, HSE06 single point (2 atoms, 7×7×7 k-mesh): 2 s on 16 vCPUs (AMD EPYC).", "Our DFT code, r²SCAN single point with band energies (2 atoms, 9×9×9 k-mesh, bands at 4 k-points): 5 s on 4 vCPUs (AMD EPYC).", "Our DFT code, r²SCAN DFPT Γ-point phonons, permittivity and Born charges with their ground state (2 atoms, 9×9×9 k-mesh, 9×9×9 k-mesh for the density and further k-points of its own for the field's response): 14 s on 4 vCPUs (Intel Xeon Platinum 8124M).", "pydefect, finite-size charge corrections, 26 runs: 2 to 3 s each on 4 vCPUs (AMD EPYC), summing to 58 s.", "Its runs, timed or not, include those on the perfect crystal, and the semilocal search for the defect's structures."]}}